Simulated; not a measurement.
{"formula": "KPuTiO6", "space_group": "P-31c", "property": "band gap", "method": {"name": "HSE06, without phonons or spin–orbit coupling", "program": "dft", "known_error": "We have no test on such magnets, and in our tests on four magnetic dioxides of actinides HSE06 missed the measured gap by 0.3 eV on average."}, "notes": ["Whether the gap is direct is judged in the zone of the magnetic cell, which is twice as large as the crystal's primitive cell and folds its bands.", "Spin–orbit coupling, which is left out, splits a partly filled f shell, and may change this gap markedly.", "The remaining notes are on the crystal's structure and ground state.", "A partly filled 5f shell has several states in r²SCAN, and a calculation can end in one that is up to 0.1 eV per atom above the lowest, with another gap and another ranking of the magnetic orders.", "r²SCAN puts the filled 5f levels of plutonium too high and the empty ones too low, so the real gap may be much wider than r²SCAN's, as it was by 1.5 to 2 eV in our tests of three dioxides.", "r²SCAN can choose the wrong magnetic order, or give one to a crystal that really has none."], "caution": "The crystal's structure or ground state is in some doubt; see the notes after the results.", "values": {"band_gap_eV": 3.1, "gap_type": "indirect, but nearly direct", "least_direct_gap_eV": 3.13, "band_gap_with_spin_orbit_eV": null}, "structure": {"cell": {"a": 5.34, "c": 11.673}, "sites": [["K", "2b", 0, 0, 0], ["Pu", "2c", "1/3", "2/3", 0.25], ["Ti", "2d", "2/3", "1/3", 0.25], ["O", "12i", 0.0039, 0.3811, 0.6589]], "relaxed_in": "r²SCAN", "starting_structure": "a calculated one from the Alexandria database"}, "ground_state": {"method": "r²SCAN", "program": "dft", "energy_above_hull_meV_per_atom": 105, "band_gap_eV": 1.91, "band_gap_with_spin_orbit_eV": 1.58, "magnetic_order": "antiferromagnetic", "kind_of_order_is_decided_in_this_method": false}, "notes_on_the_results": {"notes": ["HSE06 with spin–orbit coupling isn't set up here for magnets. The change that the coupling makes in r²SCAN would leave a gap of 2.77 eV, but what it does to this partly filled shell there needn't hold in HSE06.", "The remaining notes are on the crystal's structure and ground state.", "The ground state's moments on plutonium are the spins alone, without the orbital moments that spin–orbit coupling brings. The real moments on plutonium, and their order, may be quite different, or they may vanish.", "The magnetic order is undecided, since the lowest states are too close to rank with confidence.", "The gap depends on the order: in r²SCAN and on the same k-points, another state, with a net moment of 1.0 μB per formula unit, has a gap that is 0.10 eV narrower.", "The ground state's band edges weren't searched for again with spin–orbit coupling, so its gap with that may be too wide."]}, "run_times": {"this_property": ["HSE06 single point with band energies, 2 runs (36 atoms, 16 k-points, bands at 4 k-points, spin-polarised): 10 to 11 min each on 32 vCPUs (Intel Xeon).", "PBEsol+U single point, 2 runs (36 atoms, 4 k-points, spin-polarised): 24 to 50 s each on 4 vCPUs (Intel Xeon).", "PBEsol+U search for the lowest filling of the orbitals (36 atoms, 4 k-points, spin-polarised, light settings): 1.9 min on 4 vCPUs (Intel Xeon).", "Together these used 12 vCPU-hours."]}}